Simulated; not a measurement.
{"series": "added F, on bare Si(111), with adatoms and rest atoms (2×2)", "what_changes": "the coverage", "about": "These values are gathered from the members' own records, and the series may have further members that aren't given here. A pair of members is compared in the methods that have both. The methods disagree on it if two put it in opposite orders, each by more than any stated margin, and it's otherwise too close to tell if one is within that margin. Signs are counted likewise. A percentage is null where the mean size is within the margin. Agreement between methods doesn't show that they're right.", "quantities": [{"quantity": "the mean energy of 1/2 F₂(g) → F(surface), in eV", "methods_and_checks": ["r²SCAN+rVV10, on the lowest structures that a search on learned potentials and DFT's relaxations found. A mean or a change counts from the starting surface. RPBE, rev-vdW-DF2 and HSE06 are single points on the r²SCAN+rVV10 structures and lattice, and of those only rev-vdW-DF2 has dispersion. The cell keeps the untreated lattice, so a modified layer can be strained. Energies have no zero-point, thermal or spin–orbit terms, and none is a barrier. Against measurements, r²SCAN+rVV10 overbound atoms on metals by a mean 12% of their bonds (28% for halogens), where RPBE erred by 5%, and its shifts of levels were off by 38%. Both missed our marks. No binding energy was checked on a semiconductor."], "members": [{"member": "1.3 per nm², or 1/6 for each (1×1) cell of the unreconstructed face", "note": "Back bonds broken in the cell: 6. Added atoms that lie beneath a neighbour: 0. Atoms other than H, N, O, S and halogens that lie over 1.2 Å from the starting places that they best match: 2 Si (up to 3.9 Å). New bonds among the surface's own atoms: 6 Si–Si.", "r²SCAN+rVV10": -4.93, "RPBE": -4.43, "rev-vdW-DF2": -4.6, "HSE06": -4.88}, {"member": "2.6 per nm², or 1/3 for each (1×1) cell of the unreconstructed face", "note": "Back bonds broken in the cell: 6. Added atoms that lie beneath a neighbour: 0. Atoms other than H, N, O, S and halogens that lie over 1.2 Å from the starting places that they best match: 2 Si (up to 3.8 Å). New bonds among the surface's own atoms: 5 Si–Si.", "r²SCAN+rVV10": -4.94, "RPBE": -4.46, "rev-vdW-DF2": -4.63, "HSE06": -4.91}, {"member": "3.9 per nm², or 1/2 for each (1×1) cell of the unreconstructed face", "note": "Back bonds broken in the cell: 6. Added atoms that lie beneath a neighbour: 0. Atoms other than H, N, O, S and halogens that lie over 1.2 Å from the starting places that they best match: 2 Si (up to 3.8 Å). New bonds among the surface's own atoms: 4 Si–Si.", "r²SCAN+rVV10": -4.93, "RPBE": -4.48, "rev-vdW-DF2": -4.65, "HSE06": -4.91}, {"member": "5.2 per nm², or 2/3 for each (1×1) cell of the unreconstructed face", "note": "Back bonds broken in the cell: 6. Added atoms that lie beneath a neighbour: 0. Atoms other than H, N, O, S and halogens that lie over 1.2 Å from the starting places that they best match: 2 Si (up to 3.8 Å). New bonds among the surface's own atoms: 3 Si–Si.", "r²SCAN+rVV10": -4.8, "RPBE": -4.34, "rev-vdW-DF2": -4.54, "HSE06": -4.75}, {"member": "7.8 per nm², or 1 for each (1×1) cell of the unreconstructed face", "note": "Back bonds broken in the cell: 9. Added atoms that lie beneath a neighbour: 0. Atoms other than H, N, O, S and halogens that lie over 1.2 Å from the starting places that they best match: 3 Si (up to 3.4 Å). New bonds among the surface's own atoms: 3 Si–Si.", "r²SCAN+rVV10": -4.77, "RPBE": -4.29, "rev-vdW-DF2": -4.51, "HSE06": -4.7}, {"member": "10.4 per nm², or 4/3 for each (1×1) cell of the unreconstructed face", "note": "Back bonds broken in the cell: 10. Added atoms that lie beneath a neighbour: 0. Atoms other than H, N, O, S and halogens that lie over 1.2 Å from the starting places that they best match: 3 Si (up to 4.7 Å). New bonds among the surface's own atoms: 2 Si–Si.", "r²SCAN+rVV10": -4.7, "RPBE": -4.21, "rev-vdW-DF2": -4.44, "HSE06": -4.61}, {"member": "11.7 per nm², or 3/2 for each (1×1) cell of the unreconstructed face", "note": "Back bonds broken in the cell: 9. Added atoms that lie beneath a neighbour: 0. Atoms other than H, N, O, S and halogens that lie over 1.2 Å from the starting places that they best match: 3 Si (up to 2.5 Å).", "r²SCAN+rVV10": -4.69, "RPBE": -4.2, "rev-vdW-DF2": -4.43, "HSE06": -4.59}, {"member": "15.6 per nm², or 2 for each (1×1) cell of the unreconstructed face", "note": "Back bonds broken in the cell: 24. Added atoms that lie beneath a neighbour: 0. Atoms other than H, N, O, S and halogens that lie over 1.2 Å from the starting places that they best match: 14 Si (up to 3.1 Å; 4 lifted by over 1.5 Å, and at most 1.9). With so many moved, another matching of the atoms could give far fewer broken and new bonds. New bonds among the surface's own atoms: 12 Si–Si.", "r²SCAN+rVV10": -4.46, "RPBE": -3.99, "rev-vdW-DF2": -4.21, "HSE06": -4.35}, {"member": "19.5 per nm², or 5/2 for each (1×1) cell of the unreconstructed face", "note": "Back bonds broken in the cell: 23. Added atoms that lie beneath a neighbour: 1. Atoms other than H, N, O, S and halogens that lie over 1.2 Å from the starting places that they best match: 14 Si (up to 3.4 Å; 4 lifted by over 1.5 Å, and at most 2.0). With so many moved, another matching of the atoms could give far fewer broken and new bonds. New bonds among the surface's own atoms: 8 Si–Si.", "r²SCAN+rVV10": -4.41, "RPBE": -3.9, "rev-vdW-DF2": -4.16, "HSE06": -4.28}], "agreement": {"margin": 0.03, "all methods": {"on_each_member's_sign": {"agree": 9, "disagree": 0}, "on_each_pair's_order": {"agree": 31, "disagree": 0, "too_close_to_tell": 5}}, "RPBE against r²SCAN+rVV10": {"on_each_member's_sign": {"agree": 9, "disagree": 0}, "on_each_pair's_order": {"agree": 31, "disagree": 0, "too_close_to_tell": 5}, "mean_difference": 0.481, "mean_absolute_difference_as_percent_of_the_mean_size": 10.2, "mean_absolute_difference_in_changes_between_members_as_percent_of_their_mean_size": 10.0}, "rev-vdW-DF2 against r²SCAN+rVV10": {"on_each_member's_sign": {"agree": 9, "disagree": 0}, "on_each_pair's_order": {"agree": 31, "disagree": 0, "too_close_to_tell": 5}, "mean_difference": 0.273, "mean_absolute_difference_as_percent_of_the_mean_size": 5.8, "mean_absolute_difference_in_changes_between_members_as_percent_of_their_mean_size": 13.1}, "HSE06 against r²SCAN+rVV10": {"on_each_member's_sign": {"agree": 9, "disagree": 0}, "on_each_pair's_order": {"agree": 31, "disagree": 0, "too_close_to_tell": 5}, "mean_difference": 0.0722, "mean_absolute_difference_as_percent_of_the_mean_size": 1.5, "mean_absolute_difference_in_changes_between_members_as_percent_of_their_mean_size": 20.0}}}, {"quantity": "the rise of the vacuum level over the slab's inside, in eV", "methods_and_checks": ["r²SCAN+rVV10, on the lowest structures that a search on learned potentials and DFT's relaxations found. A mean or a change counts from the starting surface. RPBE, rev-vdW-DF2 and HSE06 are single points on the r²SCAN+rVV10 structures and lattice, and of those only rev-vdW-DF2 has dispersion. The cell keeps the untreated lattice, so a modified layer can be strained. Energies have no zero-point, thermal or spin–orbit terms, and none is a barrier. Against measurements, r²SCAN+rVV10 overbound atoms on metals by a mean 12% of their bonds (28% for halogens), where RPBE erred by 5%, and its shifts of levels were off by 38%. Both missed our marks. No binding energy was checked on a semiconductor. A rebuilt layer's shift of levels depends on the structure that its search ended in, which all the methods share. In 76 such layers a second search moved it by a mean 22% (0.24 eV) in r²SCAN+rVV10, and by up to 2 eV, with a change of sign. It moved 78 plain overlayers' shifts by a mean 4%, and seven of those by 0.05 to 0.5 eV."], "members": [{"member": "1.3 per nm², or 1/6 for each (1×1) cell of the unreconstructed face", "r²SCAN+rVV10": 0.18, "RPBE": 0.2, "rev-vdW-DF2": 0.19, "HSE06": 0.23}, {"member": "2.6 per nm², or 1/3 for each (1×1) cell of the unreconstructed face", "r²SCAN+rVV10": 0.4, "RPBE": 0.41, "rev-vdW-DF2": 0.42, "HSE06": 0.48}, {"member": "3.9 per nm², or 1/2 for each (1×1) cell of the unreconstructed face", "r²SCAN+rVV10": 0.66, "RPBE": 0.66, "rev-vdW-DF2": 0.7, "HSE06": 0.78}, {"member": "5.2 per nm², or 2/3 for each (1×1) cell of the unreconstructed face", "r²SCAN+rVV10": 0.8, "RPBE": 0.8, "rev-vdW-DF2": 0.84, "HSE06": 0.95}, {"member": "7.8 per nm², or 1 for each (1×1) cell of the unreconstructed face", "r²SCAN+rVV10": 1.3, "RPBE": 1.27, "rev-vdW-DF2": 1.32, "HSE06": 1.49}, {"member": "10.4 per nm², or 4/3 for each (1×1) cell of the unreconstructed face", "r²SCAN+rVV10": 1.52, "RPBE": 1.48, "rev-vdW-DF2": 1.54, "HSE06": 1.74}, {"member": "11.7 per nm², or 3/2 for each (1×1) cell of the unreconstructed face", "r²SCAN+rVV10": 1.59, "RPBE": 1.55, "rev-vdW-DF2": 1.62, "HSE06": 1.82}, {"member": "15.6 per nm², or 2 for each (1×1) cell of the unreconstructed face", "r²SCAN+rVV10": 1.2, "RPBE": 1.17, "rev-vdW-DF2": 1.24, "HSE06": 1.39}, {"member": "19.5 per nm², or 5/2 for each (1×1) cell of the unreconstructed face", "r²SCAN+rVV10": 1.22, "RPBE": 1.19, "rev-vdW-DF2": 1.26, "HSE06": 1.42}], "agreement": {"margin": 0.03, "all methods": {"on_each_member's_sign": {"agree": 9, "disagree": 0}, "on_each_pair's_order": {"agree": 35, "disagree": 0, "too_close_to_tell": 1}}, "RPBE against r²SCAN+rVV10": {"on_each_member's_sign": {"agree": 9, "disagree": 0}, "on_each_pair's_order": {"agree": 35, "disagree": 0, "too_close_to_tell": 1}, "mean_difference": -0.0156, "mean_absolute_difference_as_percent_of_the_mean_size": 2.3, "mean_absolute_difference_in_changes_between_members_as_percent_of_their_mean_size": 4.5}, "rev-vdW-DF2 against r²SCAN+rVV10": {"on_each_member's_sign": {"agree": 9, "disagree": 0}, "on_each_pair's_order": {"agree": 35, "disagree": 0, "too_close_to_tell": 1}, "mean_difference": 0.0289, "mean_absolute_difference_as_percent_of_the_mean_size": 2.9, "mean_absolute_difference_in_changes_between_members_as_percent_of_their_mean_size": 2.2}, "HSE06 against r²SCAN+rVV10": {"on_each_member's_sign": {"agree": 9, "disagree": 0}, "on_each_pair's_order": {"agree": 35, "disagree": 0, "too_close_to_tell": 1}, "mean_difference": 0.159, "mean_absolute_difference_as_percent_of_the_mean_size": 16.1, "mean_absolute_difference_in_changes_between_members_as_percent_of_their_mean_size": 12.5}}}, {"quantity": "the energy to take off SiF(g), in eV", "methods_and_checks": ["r²SCAN+rVV10. Each value is one local removal from the lowest structure that a search found, with ligands from within 5 Å. What stays behind was only relaxed, so a value is an upper bound, and can jump by several eV between members with the atom that was within reach and how well its hole heals. All the methods share those structures, so their agreement doesn't make such a jump a trend in etching. None has been checked against a measurement. RPBE, rev-vdW-DF2 and HSE06 are single points on the r²SCAN+rVV10 structures and lattice, and of those only rev-vdW-DF2 has dispersion. The cell keeps the untreated lattice, so a modified layer can be strained. Energies have no zero-point, thermal or spin–orbit terms, and none is a barrier."], "members": [{"member": "1.3 per nm², or 1/6 for each (1×1) cell of the unreconstructed face", "note": "Bonds cut: 4 Si–Si and 1 Si–F. It had none of its 1 ligand, and took 1 from other atoms.", "r²SCAN+rVV10": 4.76, "RPBE": 4.45, "rev-vdW-DF2": 4.87, "HSE06": 4.57}, {"member": "2.6 per nm², or 1/3 for each (1×1) cell of the unreconstructed face", "note": "Bonds cut: 3 Si–Si. It had 1 of its 1 ligand already.", "r²SCAN+rVV10": 4.71, "RPBE": 4.3, "rev-vdW-DF2": 4.59, "HSE06": 4.61}, {"member": "3.9 per nm², or 1/2 for each (1×1) cell of the unreconstructed face", "note": "Bonds cut: 3 Si–Si. It had 1 of its 1 ligand already.", "r²SCAN+rVV10": 4.72, "RPBE": 4.32, "rev-vdW-DF2": 4.64, "HSE06": 4.62}], "agreement": {"margin": 0.03, "all methods": {"on_each_member's_sign": {"agree": 3, "disagree": 0}, "on_each_pair's_order": {"agree": 0, "disagree": 2, "too_close_to_tell": 1}}, "RPBE against r²SCAN+rVV10": {"on_each_member's_sign": {"agree": 3, "disagree": 0}, "on_each_pair's_order": {"agree": 2, "disagree": 0, "too_close_to_tell": 1}, "mean_difference": -0.373, "mean_absolute_difference_as_percent_of_the_mean_size": 7.9, "mean_absolute_difference_in_changes_between_members_as_percent_of_their_mean_size": 200.0}, "rev-vdW-DF2 against r²SCAN+rVV10": {"on_each_member's_sign": {"agree": 3, "disagree": 0}, "on_each_pair's_order": {"agree": 2, "disagree": 0, "too_close_to_tell": 1}, "mean_difference": -0.03, "mean_absolute_difference_as_percent_of_the_mean_size": 2.2, "mean_absolute_difference_in_changes_between_members_as_percent_of_their_mean_size": 460.0}, "HSE06 against r²SCAN+rVV10": {"on_each_member's_sign": {"agree": 3, "disagree": 0}, "on_each_pair's_order": {"agree": 0, "disagree": 2, "too_close_to_tell": 1}, "mean_difference": -0.13, "mean_absolute_difference_as_percent_of_the_mean_size": 2.7, "mean_absolute_difference_in_changes_between_members_as_percent_of_their_mean_size": 180.0}}}, {"quantity": "the energy to take off SiF₂(g), in eV", "methods_and_checks": ["r²SCAN+rVV10. Each value is one local removal from the lowest structure that a search found, with ligands from within 5 Å. What stays behind was only relaxed, so a value is an upper bound, and can jump by several eV between members with the atom that was within reach and how well its hole heals. All the methods share those structures, so their agreement doesn't make such a jump a trend in etching. None has been checked against a measurement. RPBE, rev-vdW-DF2 and HSE06 are single points on the r²SCAN+rVV10 structures and lattice, and of those only rev-vdW-DF2 has dispersion. The cell keeps the untreated lattice, so a modified layer can be strained. Energies have no zero-point, thermal or spin–orbit terms, and none is a barrier."], "members": [{"member": "1.3 per nm², or 1/6 for each (1×1) cell of the unreconstructed face", "note": "Bonds cut: 4 Si–Si and 2 Si–F. It had none of its 2 ligands, and took 2 from other atoms.", "r²SCAN+rVV10": 3.93, "RPBE": 3.6, "rev-vdW-DF2": 4.03, "HSE06": 3.75}, {"member": "2.6 per nm², or 1/3 for each (1×1) cell of the unreconstructed face", "note": "Bonds cut: 3 Si–Si and 1 Si–F. It had 1 of its 2 ligands, and took 1 from other atoms.", "r²SCAN+rVV10": 3.86, "RPBE": 3.31, "rev-vdW-DF2": 3.57, "HSE06": 3.81}, {"member": "3.9 per nm², or 1/2 for each (1×1) cell of the unreconstructed face", "note": "Bonds cut: 3 Si–Si and 1 Si–F. It had 1 of its 2 ligands, and took 1 from other atoms.", "r²SCAN+rVV10": 3.87, "RPBE": 3.44, "rev-vdW-DF2": 3.77, "HSE06": 3.77}, {"member": "5.2 per nm², or 2/3 for each (1×1) cell of the unreconstructed face", "note": "Bonds cut: 2 Si–Si. It had 2 of its 2 ligands already.", "r²SCAN+rVV10": 2.81, "RPBE": 2.16, "rev-vdW-DF2": 2.58, "HSE06": 2.54}, {"member": "7.8 per nm², or 1 for each (1×1) cell of the unreconstructed face", "note": "Bonds cut: 3 Si–Si and 1 Si–F. It had 1 of its 2 ligands, and took 1 from other atoms. With the rest in its lowest known form it would be 2.84 eV in r²SCAN+rVV10.", "r²SCAN+rVV10": 3.34, "RPBE": 2.63, "rev-vdW-DF2": 2.96, "HSE06": 3.13}, {"member": "10.4 per nm², or 4/3 for each (1×1) cell of the unreconstructed face", "note": "Bonds cut: 1 Si–Si and 1 Si–F. It had 2 of its 2 ligands already.", "r²SCAN+rVV10": 2.39, "RPBE": 1.45, "rev-vdW-DF2": 1.91, "HSE06": 1.94}, {"member": "11.7 per nm², or 3/2 for each (1×1) cell of the unreconstructed face", "note": "Bonds cut: 1 Si–F and 1 Si–Si. It had 2 of its 2 ligands already.", "r²SCAN+rVV10": 2.34, "RPBE": 1.49, "rev-vdW-DF2": 1.9, "HSE06": 1.93}, {"member": "15.6 per nm², or 2 for each (1×1) cell of the unreconstructed face", "note": "Bonds cut: 1 Si–Si and 1 Si–F. It had 2 of its 2 ligands already.", "r²SCAN+rVV10": 2.31, "RPBE": 1.15, "rev-vdW-DF2": 1.78, "HSE06": 1.76}, {"member": "19.5 per nm², or 5/2 for each (1×1) cell of the unreconstructed face", "note": "Bonds cut: 1 Si–Si and 1 Si–F. It had 2 of its 2 ligands already.", "r²SCAN+rVV10": 2.36, "RPBE": 1.12, "rev-vdW-DF2": 1.83, "HSE06": 1.77}], "agreement": {"margin": 0.03, "all methods": {"on_each_member's_sign": {"agree": 9, "disagree": 0}, "on_each_pair's_order": {"agree": 28, "disagree": 3, "too_close_to_tell": 5}}, "RPBE against r²SCAN+rVV10": {"on_each_member's_sign": {"agree": 9, "disagree": 0}, "on_each_pair's_order": {"agree": 30, "disagree": 1, "too_close_to_tell": 5}, "mean_difference": -0.762, "mean_absolute_difference_as_percent_of_the_mean_size": 25.2, "mean_absolute_difference_in_changes_between_members_as_percent_of_their_mean_size": 45.3}, "rev-vdW-DF2 against r²SCAN+rVV10": {"on_each_member's_sign": {"agree": 9, "disagree": 0}, "on_each_pair's_order": {"agree": 31, "disagree": 0, "too_close_to_tell": 5}, "mean_difference": -0.32, "mean_absolute_difference_as_percent_of_the_mean_size": 11.3, "mean_absolute_difference_in_changes_between_members_as_percent_of_their_mean_size": 29.7}, "HSE06 against r²SCAN+rVV10": {"on_each_member's_sign": {"agree": 9, "disagree": 0}, "on_each_pair's_order": {"agree": 28, "disagree": 1, "too_close_to_tell": 7}, "mean_difference": -0.312, "mean_absolute_difference_as_percent_of_the_mean_size": 10.3, "mean_absolute_difference_in_changes_between_members_as_percent_of_their_mean_size": 28.3}}}, {"quantity": "the energy to take off SiF₄(g), in eV", "methods_and_checks": ["r²SCAN+rVV10. Each value is one local removal from the lowest structure that a search found, with ligands from within 5 Å. What stays behind was only relaxed, so a value is an upper bound, and can jump by several eV between members with the atom that was within reach and how well its hole heals. All the methods share those structures, so their agreement doesn't make such a jump a trend in etching. None has been checked against a measurement. RPBE, rev-vdW-DF2 and HSE06 are single points on the r²SCAN+rVV10 structures and lattice, and of those only rev-vdW-DF2 has dispersion. The cell keeps the untreated lattice, so a modified layer can be strained. Energies have no zero-point, thermal or spin–orbit terms, and none is a barrier."], "members": [{"member": "5.2 per nm², or 2/3 for each (1×1) cell of the unreconstructed face", "note": "Bonds cut: 2 Si–Si and 2 Si–F. It had 2 of its 4 ligands, and took 2 from other atoms.", "r²SCAN+rVV10": 2.44, "RPBE": 2.16, "rev-vdW-DF2": 2.72, "HSE06": 2.33}, {"member": "7.8 per nm², or 1 for each (1×1) cell of the unreconstructed face", "note": "Bonds cut: 2 Si–F and 2 Si–Si. It had 2 of its 4 ligands, and took 2 from other atoms. With the rest in its lowest known form it would be 2.36 eV in r²SCAN+rVV10.", "r²SCAN+rVV10": 2.52, "RPBE": 1.85, "rev-vdW-DF2": 2.28, "HSE06": 2.35}, {"member": "10.4 per nm², or 4/3 for each (1×1) cell of the unreconstructed face", "note": "Bonds cut: 1 Si–Si and 1 Si–F. It had 3 of its 4 ligands, and took 1 from other atoms.", "r²SCAN+rVV10": 1.93, "RPBE": 1.35, "rev-vdW-DF2": 1.96, "HSE06": 1.61}, {"member": "11.7 per nm², or 3/2 for each (1×1) cell of the unreconstructed face", "note": "Bonds cut: 1 Si–Si and 1 Si–F. It had 3 of its 4 ligands, and took 1 from other atoms. With the rest in its lowest known form it would be 1.26 eV in r²SCAN+rVV10.", "r²SCAN+rVV10": 1.86, "RPBE": 1.34, "rev-vdW-DF2": 1.91, "HSE06": 1.57}, {"member": "15.6 per nm², or 2 for each (1×1) cell of the unreconstructed face", "note": "Bonds cut: 1 Si–Si and 1 Si–F. It had 3 of its 4 ligands, and took 1 from other atoms.", "r²SCAN+rVV10": 2.16, "RPBE": 1.24, "rev-vdW-DF2": 2.08, "HSE06": 1.65}, {"member": "19.5 per nm², or 5/2 for each (1×1) cell of the unreconstructed face", "note": "Bonds cut: 1 Si–Si and 3 Si–F. It had 3 of its 4 ligands, but by the net change it left 1 of those behind, and took 2 from other atoms.", "r²SCAN+rVV10": 1.59, "RPBE": 0.17, "rev-vdW-DF2": 1.27, "HSE06": 0.87}], "agreement": {"margin": 0.03, "all methods": {"on_each_member's_sign": {"agree": 6, "disagree": 0}, "on_each_pair's_order": {"agree": 11, "disagree": 3, "too_close_to_tell": 1}}, "RPBE against r²SCAN+rVV10": {"on_each_member's_sign": {"agree": 6, "disagree": 0}, "on_each_pair's_order": {"agree": 11, "disagree": 3, "too_close_to_tell": 1}, "mean_difference": -0.732, "mean_absolute_difference_as_percent_of_the_mean_size": 35.1, "mean_absolute_difference_in_changes_between_members_as_percent_of_their_mean_size": 105.6}, "rev-vdW-DF2 against r²SCAN+rVV10": {"on_each_member's_sign": {"agree": 6, "disagree": 0}, "on_each_pair's_order": {"agree": 14, "disagree": 1}, "mean_difference": -0.0467, "mean_absolute_difference_as_percent_of_the_mean_size": 8.0, "mean_absolute_difference_in_changes_between_members_as_percent_of_their_mean_size": 60.1}, "HSE06 against r²SCAN+rVV10": {"on_each_member's_sign": {"agree": 6, "disagree": 0}, "on_each_pair's_order": {"agree": 14, "disagree": 0, "too_close_to_tell": 1}, "mean_difference": -0.353, "mean_absolute_difference_as_percent_of_the_mean_size": 17.0, "mean_absolute_difference_in_changes_between_members_as_percent_of_their_mean_size": 61.9}}}, {"quantity": "the energy to take off SiF₃(g), in eV", "methods_and_checks": ["r²SCAN+rVV10. Each value is one local removal from the lowest structure that a search found, with ligands from within 5 Å. What stays behind was only relaxed, so a value is an upper bound, and can jump by several eV between members with the atom that was within reach and how well its hole heals. All the methods share those structures, so their agreement doesn't make such a jump a trend in etching. None has been checked against a measurement. RPBE, rev-vdW-DF2 and HSE06 are single points on the r²SCAN+rVV10 structures and lattice, and of those only rev-vdW-DF2 has dispersion. The cell keeps the untreated lattice, so a modified layer can be strained. Energies have no zero-point, thermal or spin–orbit terms, and none is a barrier."], "members": [{"member": "10.4 per nm², or 4/3 for each (1×1) cell of the unreconstructed face", "note": "Bonds cut: 1 Si–Si. It had 3 of its 3 ligands already.", "r²SCAN+rVV10": 3.19, "RPBE": 2.49, "rev-vdW-DF2": 3.09, "HSE06": 2.9}, {"member": "11.7 per nm², or 3/2 for each (1×1) cell of the unreconstructed face", "note": "Bonds cut: 1 Si–Si. It had 3 of its 3 ligands already.", "r²SCAN+rVV10": 3.14, "RPBE": 2.52, "rev-vdW-DF2": 3.07, "HSE06": 2.88}, {"member": "15.6 per nm², or 2 for each (1×1) cell of the unreconstructed face", "note": "Bonds cut: 1 Si–Si. It had 3 of its 3 ligands already.", "r²SCAN+rVV10": 3.15, "RPBE": 2.19, "rev-vdW-DF2": 2.98, "HSE06": 2.75}, {"member": "19.5 per nm², or 5/2 for each (1×1) cell of the unreconstructed face", "note": "Bonds cut: 1 Si–Si and 2 Si–F. It had 3 of its 3 ligands, but by the net change it left 1 of those behind, and took 1 from other atoms.", "r²SCAN+rVV10": 2.9, "RPBE": 1.7, "rev-vdW-DF2": 2.73, "HSE06": 2.38}], "agreement": {"margin": 0.03, "all methods": {"on_each_member's_sign": {"agree": 4, "disagree": 0}, "on_each_pair's_order": {"agree": 4, "disagree": 0, "too_close_to_tell": 2}}, "RPBE against r²SCAN+rVV10": {"on_each_member's_sign": {"agree": 4, "disagree": 0}, "on_each_pair's_order": {"agree": 4, "disagree": 0, "too_close_to_tell": 2}, "mean_difference": -0.87, "mean_absolute_difference_as_percent_of_the_mean_size": 28.1, "mean_absolute_difference_in_changes_between_members_as_percent_of_their_mean_size": 227.3}, "rev-vdW-DF2 against r²SCAN+rVV10": {"on_each_member's_sign": {"agree": 4, "disagree": 0}, "on_each_pair's_order": {"agree": 4, "disagree": 0, "too_close_to_tell": 2}, "mean_difference": -0.128, "mean_absolute_difference_as_percent_of_the_mean_size": 4.1, "mean_absolute_difference_in_changes_between_members_as_percent_of_their_mean_size": 42.0}, "HSE06 against r²SCAN+rVV10": {"on_each_member's_sign": {"agree": 4, "disagree": 0}, "on_each_pair's_order": {"agree": 4, "disagree": 0, "too_close_to_tell": 2}, "mean_difference": -0.368, "mean_absolute_difference_as_percent_of_the_mean_size": 11.9, "mean_absolute_difference_in_changes_between_members_as_percent_of_their_mean_size": 101.1}}}]}